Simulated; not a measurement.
{"material": "amorphous SiO₂/largely crystalline HfO₂ with an oxide layer of 50% Al and 50% Sn", "family": "dipole layers between amorphous silica and largely crystalline hafnia", "design": {"dopant": "Al", "codopant": "Sn", "share": 50}, "added_cations_1e14_per_cm2": {"Al": 3.63, "Sn": 3.63}, "method": "Learned potentials made this structure. NEP89 quenched the two films, and PET-MAD relaxed them, and then, with every mass set to 25 u, melted the middle of the stack at 5000 K, held it at 3200 K for 4.5 ps, cooled it to 1400 K in 9 ps and then to 100 K, and relaxed it. r²SCAN at 500 eV (PAW, Γ point, dipole correction) then relaxed it for up to 12 steps, towards 0.12 eV/Å. Atoms tagged 0 stayed where the potentials put them, and those tagged 2 moved as one body. The undoped stacks' and crystalline oxides' values were calculated beforehand in the DFT code, with the same PAW files. A threshold shift is the vacuum step of a blank, which is the same stack with a layer of HfO₂, less this stack's.", "check_against_measurements": "This method missed its check: for six elements, differences between mean shifts were 0.32 V off, where 0.25 was allowed and predicting no change gives 0.44. That supports a large change's direction, and not its size. The other quantities are unchecked. Measured with Al alone, in other stacks: +40 mV for each 10¹⁴/cm² (Suarez-Segovia et al., IEEE Electron Device Letters), and +0.12 V for 0.56 nm of its oxide (Zheng et al., IEEE Transactions on Electron Devices, 2022). No measured shift was compared for Sn.", "limits": "There is no silicon channel, gate metal or fixed charge, and the layer was put at the interface by hand. The potentials have no explicit long-range electrostatics. PET-MAD's energies favour large dipoles more than r²SCAN's do, so it probably exaggerates differences between layers. The slab's free faces can set its gap. The melt's height is fixed by an assumed volume for each oxide, which the added thickness mostly repeats.", "note": "This is one small glass. Its step scatters from glass to glass by 0.6 to 1.2 V, depending on the layer, so only the mean of many is a prediction. A state's shares are as the DFT code divides it among the atoms, and another division would give other shares.", "zero_of_the_shifts": "The blank only adds HfO₂ to HfO₂, which should shift nothing, yet its vacuum step lies 0.26 ± 0.05 V from that of the stack with no layer, for an unknown cause. So the zero of these shifts is unsure by about that much, and those from the blank were mostly more negative than the measured ones.", "threshold_shift_of_all_cells_V": {"mean": 0.034, "standard_error": 0.079, "cells": 118, "mean_from_the_stack_with_no_layer": 0.298}, "r2SCAN": {"vacuum_step_hafnia_less_silica_eV": -0.697, "slab_gap_eV": 3.006, "highest_filled_state_shares": {"O": 0.94, "Si": 0.0, "Hf": 0.05, "Al": 0.0, "Sn": 0.0}, "lowest_empty_state_shares": {"O": 0.56, "Si": 0.01, "Hf": 0.07, "Al": 0.02, "Sn": 0.34}, "threshold_shift_V": -0.963, "largest_force_left_eV_per_angstrom": 0.106, "dopants": {"Al": {"effective_coordination_number": 4.09, "oxygen_bond_angstrom": 1.796, "share_of_its_oxygens_on_Si": 0.53, "share_of_its_oxygens_on_Hf": 0.53}, "Sn": {"effective_coordination_number": 5.21, "oxygen_bond_angstrom": 2.053, "share_of_its_oxygens_on_Si": 0.09, "share_of_its_oxygens_on_Hf": 0.82}}, "Si_O_Si_bridges": 43, "oxygens_on_one_Si": 10, "O_O_bonds": 0}, "structure_from_the_learned_potentials": {"cell_angstrom": [10.5, 10.5, 29.0], "elements": "O O O O O O Si O O O O Si O Si O O O O O O Si Si O O O Si O O Si Si O O Si O O O Si Si O O O Si O Si O Si O O O O O Si Si Si O O Si Si O Si O Si O Si O O O Si O O O Si O Hf Hf O O Hf O Hf Hf O O Hf O O Hf O O O O O Hf Hf Hf O O O O O O Hf O Hf O O O Hf O Hf O Hf Hf Hf O O Hf O O O O O O Hf O O O O O O O O Hf O O O Hf Hf O O Hf Hf O O O O O Al O Sn Sn O Al O O O O O Al O O O Sn Al Sn O", "tags": "0111001010010010101010111001010000101100101101000110011100100100110111011222112211222222211111112221222212221112211111212111122211211221212221111111111111111111111111", "positions_angstrom": [[5.513, 0.102, 5.585], [9.732, 0.484, 9.758], [0.016, 6.504, 12.112], [5.941, 7.02, 10.515], [1.048, 9.253, 6.349], [4.401, 6.578, 8.473], [4.252, 3.972, 9.542], [0.268, 1.223, 5.544], [4.935, 0.841, 12.392], [9.171, 1.807, 7.53], [7.974, 6.078, 5.416], [4.752, 1.756, 13.767], [6.774, 4.021, 6.394], [9.333, 6.546, 8.158], [7.535, 0.466, 12.51], [2.059, 8.61, 8.662], [9.616, 8.874, 11.31], [5.366, 3.629, 8.476], [9.442, 6.708, 9.736], [2.837, 3.448, 9.036], [5.046, 7.77, 9.454], [8.251, 4.642, 6.194], [6.274, 7.745, 16.351], [4.113, 1.068, 15.063], [3.944, 7.595, 17.954], [6.03, 10.327, 8.599], [4.247, 4.987, 6.431], [6.324, 0.226, 10.141], [10.263, 1.562, 8.682], [2.408, 8.697, 10.22], [8.074, 7.434, 7.603], [4.642, 2.486, 6.177], [9.298, 1.867, 5.91], [9.106, 3.44, 5.472], [10.353, 0.873, 12.198], [2.879, 0.58, 6.084], [6.159, 10.472, 11.754], [1.469, 6.033, 11.635], [4.71, 0.629, 8.058], [7.489, 8.835, 5.489], [4.031, 3.167, 13.407], [4.408, 0.924, 6.468], [2.196, 7.334, 11.045], [1.119, 1.778, 12.69], [7.22, 0.104, 7.546], [7.62, 0.971, 14.05], [5.75, 8.758, 8.362], [9.016, 5.047, 7.584], [2.831, 7.26, 6.528], [1.794, 2.514, 11.378], [1.499, 9.886, 10.822], [1.318, 0.357, 6.464], [1.547, 7.996, 7.255], [1.524, 3.448, 10.09], [2.419, 5.298, 12.726], [1.305, 4.991, 10.411], [7.268, 7.373, 6.169], [4.265, 6.544, 6.851], [7.976, 6.896, 11.892], [5.257, 3.793, 6.863], [1.049, 0.831, 8.001], [6.427, 7.327, 12.144], [5.643, 7.14, 6.209], [7.098, 10.354, 5.934], [4.473, 4.391, 10.997], [4.014, 8.814, 10.2], [0.276, 7.023, 7.537], [10.409, 10.246, 11.034], [0.058, 0.732, 15.627], [0.217, 2.958, 9.317], [8.124, 0.929, 5.272], [9.368, 7.262, 11.258], [4.229, 4.896, 17.957], [0.5, 1.998, 23.297], [0.501, 7.253, 23.296], [5.753, 3.152, 23.719], [5.992, 1.98, 19.591], [9.325, 3.463, 18.489], [9.254, 8.403, 23.72], [9.252, 9.838, 22.192], [0.268, 0.885, 19.634], [9.016, 1.257, 17.909], [2.246, 8.401, 23.722], [7.5, 7.255, 23.3], [7.5, 0.749, 21.711], [4.0, 0.749, 21.709], [2.251, 4.587, 22.199], [5.751, 8.402, 23.728], [9.251, 5.961, 23.669], [9.047, 2.181, 20.065], [0.053, 5.123, 17.993], [2.253, 0.022, 19.981], [2.226, 0.66, 15.447], [9.453, 10.082, 16.908], [7.646, 0.691, 19.511], [4.105, 10.107, 18.048], [7.504, 3.475, 21.904], [4.001, 6.0, 21.714], [0.504, 5.992, 21.716], [2.071, 0.757, 13.47], [0.502, 3.466, 21.907], [4.0, 7.251, 23.3], [5.748, 0.711, 23.666], [2.25, 9.836, 22.19], [0.792, 2.647, 18.731], [0.501, 8.716, 21.897], [2.253, 5.959, 23.67], [5.752, 4.592, 22.195], [0.819, 7.508, 17.78], [4.166, 0.867, 19.591], [5.993, 8.92, 12.083], [5.75, 9.84, 22.196], [9.254, 4.59, 22.198], [7.612, 6.087, 19.676], [5.451, 6.124, 12.791], [9.356, 4.843, 20.142], [2.095, 4.471, 14.764], [6.54, 2.604, 16.904], [2.249, 3.148, 23.727], [9.126, 7.302, 19.418], [4.001, 3.474, 21.91], [9.247, 10.071, 20.132], [5.657, 4.828, 20.104], [3.993, 6.25, 19.503], [8.62, 2.168, 14.493], [9.25, 0.708, 23.664], [4.002, 8.723, 21.911], [0.5, 0.742, 21.712], [2.092, 5.315, 16.541], [7.552, 4.617, 18.305], [7.5, 6.001, 21.716], [3.657, 2.463, 18.482], [5.685, 8.768, 18.127], [9.251, 3.15, 23.724], [5.749, 5.96, 23.668], [9.302, 3.48, 16.382], [7.501, 2.005, 23.293], [0.415, 6.439, 19.599], [7.5, 8.723, 21.909], [2.249, 0.706, 23.663], [4.0, 2.001, 23.295], [2.261, 3.881, 17.988], [0.564, 10.068, 18.098], [2.222, 7.571, 19.825], [5.963, 7.283, 19.43], [2.251, 4.944, 19.81], [7.848, 10.185, 15.061], [4.207, 4.841, 12.757], [9.206, 8.049, 16.013], [0.111, 6.401, 16.357], [5.761, 6.23, 14.954], [4.008, 5.356, 14.649], [7.604, 8.415, 15.294], [6.882, 7.613, 13.934], [1.76, 2.775, 16.025], [2.27, 9.377, 16.155], [7.071, 4.855, 15.171], [0.38, 5.544, 14.656], [10.251, 2.454, 15.275], [5.806, 9.997, 19.994], [7.505, 9.733, 17.875], [6.313, 1.95, 14.251], [2.321, 8.854, 18.112], [7.582, 3.3, 15.688], [5.682, 3.563, 18.389], [0.659, 2.951, 13.744]]}, "structure_after_r2SCAN": {"cell_angstrom": [10.5, 10.5, 29.0], "elements": "O O O O O O Si O O O O Si O Si O O O O O O Si Si O O O Si O O Si Si O O Si O O O Si Si O O O Si O Si O Si O O O O O Si Si Si O O Si Si O Si O Si O Si O O O Si O O O Si O Hf Hf O O Hf O Hf Hf O O Hf O O Hf O O O O O Hf Hf Hf O O O O O O Hf O Hf O O O Hf O Hf O Hf Hf Hf O O Hf O O O O O O Hf O O O O O O O O Hf O O O Hf Hf O O Hf Hf O O O O O Al O Sn Sn O Al O O O O O Al O O O Sn Al Sn O", "tags": "0111001010010010101010111001010000101100101101000110011100100100110111011222112211222222211111112221222212221112211111212111122211211221212221111111111111111111111111", "positions_angstrom": [[5.513, 0.102, 5.585], [9.744, 0.503, 9.78], [0.031, 6.492, 12.124], [5.954, 7.043, 10.512], [1.048, 9.253, 6.349], [4.401, 6.578, 8.473], [4.258, 3.951, 9.555], [0.268, 1.223, 5.544], [4.947, 0.917, 12.284], [9.171, 1.807, 7.53], [7.974, 6.078, 5.416], [4.769, 1.794, 13.68], [6.774, 4.021, 6.394], [9.333, 6.546, 8.158], [7.559, 0.508, 12.488], [2.059, 8.61, 8.662], [9.678, 8.883, 11.316], [5.366, 3.629, 8.476], [9.462, 6.715, 9.735], [2.837, 3.448, 9.036], [5.046, 7.773, 9.451], [8.251, 4.642, 6.194], [6.401, 7.844, 16.346], [4.221, 1.002, 14.955], [4.078, 7.764, 18.048], [6.03, 10.327, 8.599], [4.247, 4.987, 6.431], [6.369, 0.26, 10.111], [10.263, 1.562, 8.682], [2.415, 8.717, 10.216], [8.074, 7.434, 7.603], [4.642, 2.486, 6.177], [9.298, 1.867, 5.91], [9.106, 3.44, 5.472], [10.395, 0.898, 12.224], [2.879, 0.58, 6.084], [6.187, 10.525, 11.721], [1.501, 6.052, 11.658], [4.71, 0.629, 8.058], [7.489, 8.835, 5.489], [4.018, 3.211, 13.386], [4.408, 0.924, 6.468], [2.182, 7.36, 11.037], [1.176, 1.797, 12.704], [7.22, 0.104, 7.546], [7.614, 1.068, 14.014], [5.75, 8.758, 8.362], [9.016, 5.047, 7.584], [2.831, 7.26, 6.528], [1.819, 2.516, 11.374], [1.533, 9.931, 10.811], [1.318, 0.357, 6.464], [1.547, 7.996, 7.255], [1.528, 3.452, 10.096], [2.495, 5.38, 12.747], [1.337, 4.992, 10.446], [7.268, 7.373, 6.169], [4.265, 6.544, 6.851], [8.001, 6.943, 11.873], [5.257, 3.793, 6.863], [1.049, 0.831, 8.001], [6.464, 7.396, 12.127], [5.643, 7.14, 6.209], [7.098, 10.354, 5.934], [4.503, 4.419, 10.991], [4.02, 8.824, 10.19], [0.276, 7.023, 7.537], [10.445, 10.274, 11.052], [0.154, 0.893, 15.628], [0.225, 2.965, 9.31], [8.124, 0.929, 5.272], [9.407, 7.276, 11.259], [4.391, 5.046, 17.976], [0.698, 2.066, 23.31], [0.699, 7.321, 23.309], [5.951, 3.219, 23.732], [6.23, 2.053, 19.497], [9.511, 3.535, 18.48], [9.452, 8.471, 23.733], [9.449, 9.906, 22.205], [0.448, 0.987, 19.665], [9.05, 1.406, 17.88], [2.444, 8.469, 23.735], [7.698, 7.322, 23.314], [7.698, 0.817, 21.724], [4.198, 0.817, 21.722], [2.449, 4.655, 22.212], [5.949, 8.47, 23.741], [9.449, 6.028, 23.682], [9.275, 2.241, 20.074], [0.216, 5.209, 17.976], [2.46, 0.034, 19.926], [2.344, 0.791, 15.467], [9.551, 10.222, 16.907], [7.836, 0.746, 19.541], [4.364, 10.274, 18.025], [7.702, 3.543, 21.917], [4.199, 6.068, 21.727], [0.702, 6.06, 21.729], [2.125, 0.784, 13.479], [0.7, 3.534, 21.92], [4.198, 7.319, 23.313], [5.946, 0.779, 23.679], [2.448, 9.904, 22.204], [0.967, 2.714, 18.682], [0.698, 8.784, 21.91], [2.451, 6.027, 23.683], [5.95, 4.66, 22.208], [1.003, 7.606, 17.816], [4.403, 0.962, 19.594], [5.997, 8.975, 12.039], [5.948, 9.907, 22.21], [9.452, 4.657, 22.211], [7.793, 6.143, 19.689], [5.506, 6.194, 12.795], [9.541, 4.894, 20.146], [2.257, 4.536, 14.808], [6.489, 2.86, 16.74], [2.447, 3.216, 23.74], [9.298, 7.355, 19.446], [4.199, 3.542, 21.923], [9.45, 10.152, 20.145], [5.842, 4.89, 20.116], [4.156, 6.36, 19.536], [8.603, 2.293, 14.429], [9.448, 0.776, 23.677], [4.2, 8.79, 21.924], [0.698, 0.81, 21.726], [2.26, 5.436, 16.547], [7.731, 4.664, 18.304], [7.698, 6.069, 21.729], [3.858, 2.617, 18.607], [5.856, 8.859, 18.141], [9.449, 3.218, 23.737], [5.947, 6.028, 23.682], [9.413, 3.564, 16.342], [7.699, 2.073, 23.306], [0.598, 6.503, 19.621], [7.698, 8.791, 21.923], [2.447, 0.774, 23.676], [4.198, 2.069, 23.308], [2.447, 3.98, 17.983], [0.638, 10.192, 18.112], [2.366, 7.651, 19.886], [6.148, 7.339, 19.414], [2.41, 5.032, 19.816], [7.909, 10.309, 15.046], [4.273, 4.891, 12.751], [9.342, 8.189, 15.99], [0.284, 6.534, 16.374], [5.875, 6.336, 14.943], [4.168, 5.365, 14.664], [7.718, 8.525, 15.267], [6.938, 7.743, 13.913], [2.165, 2.87, 16.07], [2.396, 9.552, 16.276], [7.3, 5.07, 15.099], [0.517, 5.624, 14.7], [10.198, 2.522, 15.162], [6.002, 10.072, 20.023], [7.679, 9.807, 17.891], [6.316, 2.04, 14.131], [2.453, 9.014, 18.218], [7.686, 3.502, 15.68], [5.83, 3.682, 18.382], [0.75, 2.985, 13.773]]}, "run_times": ["melt and quench of 2 cells with the learned potential PET-MAD, 64 runs (166 atoms): 2,218 to 4,771 s each on 4 vCPUs (AMD EPYC, Intel Xeon).", "r²SCAN relaxation, 128 runs (166 atoms): 93 to 1,556 s each on 16 vCPUs (AMD EPYC, Intel Xeon).", "HSE06 single point, 4 runs (166 atoms): 420 to 564 s each on 16 vCPUs (AMD EPYC)."]}